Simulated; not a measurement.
{"formula": "Hf2Pd3Zn2", "space_group": "C2/m", "property": "relaxed structure and formation energy", "method": {"name": "r²SCAN", "program": "dft", "known_error": "On alloys and other crystals with few anions or none in our tests, it missed measured formation enthalpies by 0.05 eV per atom and volumes by 1.5% on average. Its competing phases and elements may have used any of our builds. Put on one zero, their energies agreed within 0.13 meV per atom in nine of ten, but about one magnetic run in fifty ended in another state."}, "notes": ["A learned potential took the relaxation's first steps, and DFT finished it. No distortion of lower symmetry was looked for, except any that an order of spins or orbitals brings, so the crystal may be unstable against one.", "The values with spin–orbit coupling rest on a further run, with no atom moved. All the others leave it out.", "The hull is built from a list of measured and predicted phases of these elements, in the same method. Most of those were relaxed by a learned potential and then loosely by DFT, which in a few left the potential's cell as it was.", "In our tests the cohesive energies of 22 transition metals missed by 0.4 eV per atom on average, and a compound carries its elements' errors in proportion.", "The states at the Fermi level are averaged over about 0.1 eV.", "A label such as Pd1 counts that element's sites, in the structure's order.", "The formation energy is relative to hcp Hf, fcc Pd (ferromagnetic in r²SCAN, unlike the real metal; the moments lower that metal by about 10 meV per Pd atom) and hcp Zn.", "Our list of phases has no other structure of this formula, so none was compared."], "values": {"formation_energy_eV_per_atom": -0.581, "energy_above_hull_meV_per_atom": 69, "cohesive_energy_eV_per_atom": 4.58, "band_gap_eV": 0.0, "states_at_fermi_level_per_eV_per_atom": 0.41, "unenhanced_sommerfeld_coefficient_mJ_per_K2_per_mol_of_atoms": 0.96, "density_g_per_cm3": 11.42, "volume_Å3_per_atom": 16.76, "magnetic_order": "none", "formation_energy_with_spin_orbit_eV_per_atom": -0.582, "band_gap_with_spin_orbit_eV": 0.0, "states_at_fermi_level_with_spin_orbit_per_eV_per_atom": 0.4, "dimensions_of_bonding": 3, "is_polar": false, "nearest_neighbours_Å": {"Pd–Zn": 2.53, "Hf–Pd": 2.7}, "neighbours": {"Hf": "7 Pd at 2.70 to 2.91 Å, 4 Zn (2 at 2.99 and 2 at 3.05 Å) and 3 Hf (1 at 3.39 and 2 at 3.50 Å)", "Pd1": "2 Zn at 2.53 Å (180° apart), 6 Hf (4 at 2.88 and 2 at 2.91 Å) and 6 Pd (2 at 3.03 and 4 at 3.19 Å)", "Pd2": "4 Zn (1 at 2.58, 1 at 2.76 and 2 at 2.84 Å), 4 Hf (2 at 2.70, 1 at 2.75 and 1 at 2.78 Å) and 4 Pd (1 at 3.03, 2 at 3.19 and 1 at 3.27 Å)", "Zn": "5 Pd at 2.53 to 2.84 Å, 2 Zn at 2.65 Å and 4 Hf (2 at 2.99 and 2 at 3.05 Å)"}, "lowest_mixture_of_other_formulas": [{"formula": "HfPd2Zn", "space_group": "Pmmn", "share_of_atoms": 0.571, "formation_energy_eV_per_atom": -0.699, "structure_is_from": "OQMD"}, {"formula": "HfPdZn", "space_group": "Cmcm", "share_of_atoms": 0.429, "formation_energy_eV_per_atom": -0.584, "structure_is_from": "OQMD"}], "energy_above_that_mixture_meV_per_atom": 69}, "structure": {"cell": {"a": 7.97, "b": 4.656, "c": 7.429, "beta": 121.68}, "sites": [["Hf", "4i", 0.4237, 0, 0.1741], ["Pd", "2a", 0, 0, 0], ["Pd", "4i", 0.1928, 0, 0.7403], ["Zn", "4i", 0.2042, 0, 0.3995]], "relaxed_in": "r²SCAN", "before_relaxation": {"source": "a calculated one from the Alexandria database", "space_group": "C2/m", "cell": {"a": 7.982, "b": 4.701, "c": 7.495, "beta": 121.45}, "sites": [["Hf", "4i", 0.4233, 0, 0.1721], ["Pd", "2a", 0, 0, 0], ["Pd", "4i", 0.1924, 0, 0.7414], ["Zn", "4i", 0.2072, 0, 0.4003]]}}, "notes_on_the_results": {"notes": ["No lower state came from starting with parallel or opposed spins."]}, "run_times": {"relaxation_and_ground_state": ["The learned potential PET-MAD, first guess at the structure, which DFT may not use (7 atoms): 12 s on 4 vCPUs (AMD EPYC).", "r²SCAN single point, 7 runs (7 atoms): from 11 s (75 k-points, spin-polarised) to 21 s (288 k-points, spin-polarised, light settings) on 4 vCPUs (Intel Xeon), summing to 1.8 min.", "r²SCAN single point, 5 runs: from 13 s to 21 s (both of those: 14 atoms, 144 k-points, spin-polarised, light settings) on 16 vCPUs, summing to 79 s.", "r²SCAN relaxation (7 atoms, 320 k-points, 5 steps): 13 s on 16 vCPUs (AMD EPYC).", "r²SCAN single point with band energies (7 atoms, 400 k-points, bands at 497 k-points): 12 s on 16 vCPUs (AMD EPYC).", "r²SCAN single point with density of states (7 atoms, 189 k-points, 1,512-point k-mesh for the density of states): 13 s on 16 vCPUs (AMD EPYC).", "r²SCAN+SOC single point with density of states (7 atoms, 189 k-points, 1,512-point k-mesh for the density of states): 40 s on 16 vCPUs (Intel Xeon).", "Together these used 50 vCPU-minutes."]}}